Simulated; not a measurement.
{"formula": "K3Sr2OsO6", "space_group": "C2/m", "property": "Mössbauer parameters", "of": {"nucleus": "189Os"}, "method": {"name": "r²SCAN", "program": "dft", "known_error": "These runs use the DFT code's usual PAW data, as the ground state did."}, "notes": ["The parameters are for atoms at rest. Velocities are for the γ ray of 36.2 keV. The coupling is eQVzz, for the ground level's tabulated quadrupole moment Q of +860 mb (Stone, IAEA, INDC(NDS)-0833, 2021).", "The hyperfine field rests on the calculated magnetic order, leaves out its orbital and dipolar parts, which can be as large, and isn't given as a value. It has hardly been tested at this nucleus, and may be several times off.", "The isomer shift is against a source of ¹⁸⁹Ir, from the density at the nucleus by a straight line that is fitted to the measured shifts of 5 sites. So few sites, none of them in an alloy, make the known error itself unsure, and three of them are complex ions, which we calculated in salts of our own choice. We haven't compared this nucleus's calculated couplings with measured ones.", "Spin–orbit coupling is left out, which can move the gradients at and beside Os. In our tests it moved some heavy elements' by next to nothing, and Bi's in Bi₂Se₃ by over half.", "The gradients are those of the magnetic state, whose order, uneven filling of the orbitals or slight distortion can give a site a gradient or an asymmetry that the structure's symmetry forbids.", "The gradient at Os depends on how its open d shell is filled, which spin–orbit coupling, left out here, can change. In our tests on four salts of Fe with nearly degenerate d orbitals, the splittings were mostly 1.6 to 3 times too large.", "The remaining notes are on the crystal's structure and ground state.", "With spin–orbit coupling a gap in r²SCAN is usually too narrow, so it needn't be nearer the real one than the gap without.", "The magnetic orders were compared without spin–orbit coupling, which is strong on Os, and can change which is lowest.", "r²SCAN can choose the wrong magnetic order, or give one to a crystal that really has none."], "caution": "The crystal's structure or ground state is in some doubt; see the notes after the results.", "values": {"sites": {"Os": {"isomer_shift_mm_per_s": 0.22, "quadrupole_coupling_mm_per_s": -0.68, "Vzz_1e21_V_per_m2": -0.96, "asymmetry": 0.58, "Vzz_axis": "at 18° to its shortest bond (to O)", "contact_hyperfine_field_T": null}}}, "structure": {"cell": {"a": 6.058, "b": 10.489, "c": 6.421, "beta": 108.48}, "sites": [["K", "2a", 0, 0, 0], ["K", "4g", 0, 0.337, 0], ["Sr", "4h", 0, 0.1669, 0.5], ["Os", "2d", 0, 0.5, 0.5], ["O", "4i", 0.2878, 0, 0.687], ["O", "8j", 0.2004, 0.3626, 0.6888]], "relaxed_in": "r²SCAN", "starting_structure": "a calculated one from the Alexandria database"}, "ground_state": {"method": "r²SCAN", "program": "dft", "energy_above_hull_meV_per_atom": 11, "magnetic_order": "antiferromagnetic"}, "notes_on_the_results": {"notes": ["At Os the calculation gives a contact hyperfine field of size 101.6 T.", "By Löwdin's projections in the DFT code, Os's d orbitals hold 5.73 electrons, and dxy + dx²−y² − (dxz + dyz)/2 − dz² is +0.01, with z along the axis of Vzz. These counts move charge from anions to cations, so they compare only between sites with like neighbours, and to about 0.03 electron. A positive imbalance makes Vzz more positive, but uneven p orbitals, which aren't counted, often outweigh it.", "The remaining notes are on the crystal's structure and ground state.", "Without a U, the gap in r²SCAN of a compound with moments on an open d shell can be several times too narrow."]}, "run_times": {"this_property": ["r²SCAN single point with electric field gradients (24 atoms, 108 k-points, spin-polarised): 61 s on 4 vCPUs (Intel Xeon).", "r²SCAN single point (24 atoms, 108 k-points, spin-polarised): 62 s on 16 vCPUs (Intel Xeon).", "Together these used 21 vCPU-minutes."]}}